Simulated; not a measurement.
{"formula": "LaY4S6", "space_group": "Cmcm", "property": "optical response and colour of a metal", "method": {"name": "r²SCAN", "program": "dft", "known_error": "In our tests on 21 metals, its reflectance near 633 nm missed the measured one by 4 percentage points in the median, but by 19 to 28 in copper, TiN and AuAl₂, and in an earlier test by 38 in VN."}, "notes": ["The spectrum is that of independent particles, without local fields or spin–orbit coupling. The free electrons' damping isn't calculated, but taken as 0.1 eV. The transitions between bands are smeared by 0.1 eV, and their lifetimes, which would smooth peaks and dips, are left out.", "A reflectance is a flat surface's at normal incidence, and the colour is that of its mirror reflection in daylight. They and ε are means over polarisations. The film is free-standing and has that mean ε, and the sunlight is AM1.5G. The sphere is far smaller than the wavelength, and a value for a range is a mean over photon energy. The dip is the lowest clear local minimum from 390 to 750 nm, and its place is only rough.", "r²SCAN misplaces the f levels of La, so the transitions from or to them are unreliable.", "The lowest plasmon is taken as the first energy at which ε₁ rises through zero with an ε₂ under 2, or under 5 if that zero is sharp. The strongest peak of energy loss can lie far higher."], "values": {"unscreened_plasma_energy_of_free_electrons_eV": 3.28, "least_unscreened_plasma_energy_over_polarisations_eV": 1.28, "polarisation_of_plasmon_and_onset": "along a", "lowest_plasmon_eV": 2.12, "interband_onset_eV": null, "width_of_clear_window_above_plasmon_eV": 0.0, "reflectance_percent": {"450 nm": 12, "550 nm": 11, "633 nm": 42, "650 nm": 46}, "permittivity_at_633_nm": {"ε1": -1.9, "ε2": 3.7}, "dip_in_reflectance": {"wavelength_nm": 520, "reflectance_percent": 10}, "interband_ε2": {"0.5 eV": 29, "0.75 eV": 12, "1 eV": 7.5, "1.25 eV": 4.5, "1.5 eV": 5.7, "2 eV": 2.8, "3 eV": 1.2, "5 eV": 6.3}, "plasmonic_quality_−ε1/ε2_at_633_nm": 0.51, "colour_CIELAB": {"L*": 48, "a*": 30, "b*": 12, "C*": 33}, "sunlight_absorbed_by_an_opaque_piece_percent": 54, "daylight_through_a_10_nm_film_percent": 78, "width_of_hyperbolic_range_eV": 0.49, "absorption_of_a_small_sphere_in_water_um2_per_um3": {"400 to 700 nm": 19, "700 to 1350 nm": 21}, "mean_interband_ε2_from_800_to_2500_nm": 9.5}, "structure": {"cell": {"a": 3.914, "b": 12.897, "c": 19.899}, "sites": [["La", "4c", 0, 0.1563, 0.25], ["Y", "8f", 0, 0.0927, 0.6261], ["Y", "8f", 0, 0.3604, 0.5401], ["S", "4a", 0, 0, 0], ["S", "4c", 0, 0.8187, 0.25], ["S", "8f", 0, 0.2684, 0.0885], ["S", "8f", 0, 0.4544, 0.664]], "relaxed_in": "r²SCAN", "starting_structure": "a calculated one from the Alexandria database"}, "ground_state": {"method": "r²SCAN", "program": "dft", "energy_above_hull_meV_per_atom": 14, "magnetic_order": "none"}, "notes_on_the_results": {"notes": ["The free electrons' plasma energy is 3.28 eV (3.9 along a, 3.9 along b and 1.3 along c). The plasmon is given for light polarised along a, where the crystal conducts best. With the transitions between bands, the lowest plasmon lies at 2.12 eV, where that polarisation's ε₁ rises through zero and ε₂, with the free electrons' part, is 1.5. By axis, the lowest plasmons are: 2.12 eV along a, 2.09 eV along b and 2.10 eV (a zero at 0.19 eV is too damped) along c.", "Up to 8 eV, the mean ε₂ of the transitions between bands has local peaks of 5.8 at 1.7 eV and 8.0 at 6.4 eV. For light polarised along a, the ε₂ of the transitions between bands is already over 1 at 0.3 eV, the lowest energy that is looked at, so no onset is given. But it falls under 1 higher up. Counting only energies below 5 eV, it stays there longest from 2.47 eV, and that stretch ends at 3.26 eV. It is over 1 at the plasmon, so no clear window, in which it would stay under 1, opens there.", "At 633 nm, by axis, ε is −0.98 + 1.7i along a, −0.97 + 1.3i along b and −3.7 + 8.0i along c. Depending on the polarisation, it reflects 36% along a, 39% along b and 51% along c, a contrast of 15 points.", "Between 0.5 and 5 eV, a small sphere of it in water absorbs with its most prominent peak at 1.69 eV, where its cross-section for each volume is 65 μm² per μm³ and ε is −3.2 + 1.8i for the polarisation that absorbs most. The sphere's plasmon needs ε₁ near −3.5 and a small ε₂.", "From 0.85 eV to 1.34 eV the crystal is hyperbolic: ε₁ is negative for one polarisation and positive for another, and in both larger in size than ε₂. The loss matters least at 1.12 eV, where ε is −16 + 3.9i along a, −19 + 5.8i along b and 11 + 7.1i along c. Its lower end is set by the positive ε₁, and just beyond it ε is 6.6 + 6.7i along c. Its upper end is set by the positive ε₁, and just beyond it ε is 12 + 12i along c."]}, "run_times": {"this_property": ["r²SCAN single point with independent-particle optics (22 atoms, 160 k-points, 299 bands, k·p interpolation between the k-points): 4.0 min on 16 vCPUs (AMD EPYC)."]}}